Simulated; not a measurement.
{"formula": "LaIr3Si7", "space_group": "R-3c", "property": "electric field gradients and quadrupole couplings", "method": {"name": "r²SCAN", "program": "dft", "known_error": "These runs use's own PAW data, which differ from the ground state's."}, "notes": ["The gradients are for atoms at rest. Vzz is the tensor's principal value of largest size. A coupling is the size of eQVzz/h, for the isotope's tabulated quadrupole moment Q (Stone, IAEA, INDC(NDS)-0833, 2021). A site's number counts its element's sites in the structure's order.", "Spin–orbit coupling is left out, which can move the gradients at and beside Ir. In our tests it moved some heavy elements' by next to nothing, and Bi's in Bi₂Se₃ by over half.", "The remaining notes are on the crystal's structure and ground state.", "In an intermetallic compound, boride, carbide or silicide of a transition metal, the gap in r²SCAN can be too wide as well as too narrow."], "caution": "Some of these results are doubtful; see the notes after them.", "values": {"sites": {"La": {"Vzz_1e21_V_per_m2": 7.91, "asymmetry": 0.0, "isotope": "139La", "quadrupole_coupling_size_MHz": 39.4, "highest_NQR_line_MHz": 8.44}, "Ir": {"Vzz_1e21_V_per_m2": -13.9, "asymmetry": 0.71, "Vzz_axis": "at 90° to its shortest bond (to Si)", "isotope": "191Ir", "quadrupole_coupling_size_MHz": 275, "highest_NQR_line_MHz": 149}, "Si1": {"Vzz_1e21_V_per_m2": 5.34, "asymmetry": 0.0}, "Si2": {"Vzz_1e21_V_per_m2": 3.93, "asymmetry": 0.84}}}, "structure": {"cell": {"a": 7.682, "c": 20.334}, "sites": [["La", "6b", 0, 0, 0], ["Ir", "18e", 0.3172, 0, 0.25], ["Si", "6a", 0, 0, 0.25], ["Si", "36f", 0.0111, 0.1991, 0.1382]], "relaxed_in": "r²SCAN", "starting_structure": "a calculated one from the Alexandria database"}, "ground_state": {"method": "r²SCAN", "program": "dft", "energy_above_hull_meV_per_atom": 25, "magnetic_order": "none"}, "notes_on_the_results": {"notes": ["By Löwdin's projections in the DFT code, Ir's d orbitals hold 8.05 electrons, and dxy + dx²−y² − (dxz + dyz)/2 − dz² is −0.20, with z along the axis of Vzz. These counts move charge from anions to cations, so they compare only between sites with like neighbours, and to about 0.03 electron. A positive imbalance makes Vzz more positive, but uneven p orbitals, which aren't counted, often outweigh it.", "The gradient at Ir is less sure than the known error says.", "Where the asymmetry is near 1, Vzz's sign and axis say little."]}, "run_times": {"this_property": ["r²SCAN single point with electric field gradients (22 atoms, 5×5×5 k-mesh): 21 s on 4 vCPUs (Intel Xeon).", "r²SCAN single point (22 atoms, 5×5×5 k-mesh): 22 s on 4 vCPUs (AMD EPYC).", "Together these used 2.9 vCPU-minutes."]}}